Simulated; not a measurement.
{"formula": "Cu3Zn4", "space_group": "P6_3/m", "property": "relaxed structure and formation energy", "method": {"name": "r²SCAN", "program": "dft", "known_error": "On alloys and other crystals with few anions or none in our tests, it missed measured formation enthalpies by 0.05 eV per atom and volumes by 1.5% on average. Its competing phases and elements may have used any of our builds. Put on one zero, their energies agreed within 0.13 meV per atom in nine of ten, but about one magnetic run in fifty ended in another state."}, "notes": ["A learned potential took the relaxation's first steps, and DFT finished it. No distortion of lower symmetry was looked for, except any that an order of spins or orbitals brings, so the crystal may be unstable against one.", "The hull is built from a list of measured and predicted phases of these elements, in the same method. Most of those were relaxed by a learned potential and then loosely by DFT, which in a few left the potential's cell as it was.", "In our tests the cohesive energies of 22 transition metals missed by 0.4 eV per atom on average, and a compound carries its elements' errors in proportion.", "The states at the Fermi level are averaged over about 0.1 eV.", "A label such as Zn1 counts that element's sites, in the structure's order.", "The formation energy is relative to fcc Cu and hcp Zn.", "Our list of phases has no other structure of this formula, so none was compared."], "structure": {"cell": {"a": 6.949, "c": 4.237}, "sites": [["Cu", "6h", 0.4757, 0.0965, 0.25], ["Zn", "2c", "1/3", "2/3", 0.25], ["Zn", "6h", 0.0428, 0.798, 0.25]], "relaxed_in": "r²SCAN", "before_relaxation": {"source": "a calculated one from the Open Quantum Materials Database", "space_group": "P6_3/m", "cell": {"a": 7.004, "c": 4.268}, "sites": [["Cu", "6h", 0.4758, 0.0966, 0.25], ["Zn", "2c", "1/3", "2/3", 0.25], ["Zn", "6h", 0.0439, 0.7993, 0.25]]}}, "values": {"formation_energy_eV_per_atom": -0.093, "energy_above_hull_meV_per_atom": 27, "cohesive_energy_eV_per_atom": 2.6, "band_gap_eV": 0.0, "states_at_fermi_level_per_eV_per_atom": 0.26, "unenhanced_sommerfeld_coefficient_mJ_per_K2_per_mol_of_atoms": 0.62, "density_g_per_cm3": 8.47, "volume_Å3_per_atom": 12.66, "magnetic_order": "none", "dimensions_of_bonding": 3, "is_polar": false, "nearest_neighbours_Å": {"Cu–Zn": 2.57, "Zn–Zn": 2.6}, "neighbours": {"Cu": "8 Zn at 2.57 to 2.67 Å and 4 Cu at 2.62 Å [anticuboctahedron]", "Zn1": "3 Zn at 2.60 Å and 9 Cu (6 at 2.60 and 3 at 2.64 Å) [anticuboctahedron]", "Zn2": "5 Cu (3 at 2.57, 1 at 2.58 and 1 at 2.67 Å) and 7 Zn (1 at 2.60, 4 at 2.64 and 2 at 2.73 Å) [anticuboctahedron]"}, "lowest_mixture_of_other_formulas": [{"formula": "Cu5Zn8", "space_group": "I-43m", "share_of_atoms": 0.88, "formation_energy_eV_per_atom": -0.126, "structure_is_from": "the Materials Project"}, {"formula": "Cu3Zn", "space_group": "Pm-3m", "share_of_atoms": 0.12, "formation_energy_eV_per_atom": -0.076, "structure_is_by_analogy": true}], "energy_above_that_mixture_meV_per_atom": 27}, "notes_on_the_results": {"notes": ["The relaxed crystal is itself among the listed phases, one from OQMD.", "No lower state came from starting with parallel spins."]}, "run_times": {"relaxation_and_ground_state": ["The learned potential PET-MAD, first guess at the structure, which DFT may not use (14 atoms): 11 s on 4 vCPUs (AMD EPYC).", "r²SCAN single point, 5 runs (14 atoms): from 11 s (225 k-points, light settings) to 26 s (588 k-points) on 4 vCPUs (AMD EPYC), summing to 88 s.", "r²SCAN relaxation (14 atoms, 243 k-points, 5 steps): 10 s on 16 vCPUs (AMD EPYC).", "r²SCAN single point with band energies (14 atoms, 324 k-points, bands at 174 k-points): 17 s on 16 vCPUs (AMD EPYC).", "Together these used 14 vCPU-minutes."]}}